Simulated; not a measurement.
{"formula": "CsBi(CO3)2", "space_group": "C2/c", "property": "effective masses", "method": {"name": "r²SCAN without spin–orbit coupling or phonons, as the bare bands' conductivity masses, averaged over each edge's carriers at 300 K", "program": "The DFT code and BoltzTraP2 26.3.1"}, "notes": ["A carrier's mass is the harmonic mean over directions.", "The distance to the next band is the least at one k-point, among the states within 0.1 eV of the edge.", "A density-of-states mass gives the effective density of states at 300 K, and can lie under the conductivity mass where a band isn't parabolic.", "Spin–orbit coupling on its heavy atoms can change the masses markedly.", "Coordinates of k are in the reciprocal axes of the conventional cell.", "The remaining notes are on the crystal's structure and ground state.", "With spin–orbit coupling a gap in r²SCAN is usually too narrow, so it needn't be nearer the real one than the gap without."], "caution": "Some of these results are doubtful; see the notes after them.", "values": {"electron_mass_mₑ": 3.1, "electron_masses_by_direction_mₑ": {"at 2° from [10−1]": 2.5, "at 12° from [101]": 3.2, "along b": 4.0}, "electron_density_of_states_mass_mₑ": 5.8, "effective_density_of_conduction_states_at_300_K_per_cm3": 3.5e+20, "conduction_bottom_at": "zone-boundary point k = (0.5, 0.5, 0)", "distance_to_the_next_conduction_band_eV": 0.1, "hole_mass_mₑ": 11, "hole_masses_by_direction_mₑ": {"at 18° from [10−1]": 6.8, "at 4° from [101]": 12, "along b": 25}, "hole_density_of_states_mass_mₑ": 10, "effective_density_of_valence_states_at_300_K_per_cm3": 8e+20, "valence_top_at": "near k = (0.83, 0.04, −0.16)", "distance_to_the_next_valence_band_eV": 0.0}, "structure": {"cell": {"a": 9.333, "b": 9.734, "c": 7.458, "beta": 111.92}, "sites": [["Cs", "4e", 0, 0.1055, 0.25], ["Bi", "4e", 0, 0.5867, 0.25], ["C", "8f", 0.2145, 0.3853, 0.2504], ["O", "8f", 0.0749, 0.394, 0.1125], ["O", "8f", 0.1918, 0.207, 0.7447], ["O", "8f", 0.2425, 0.4808, 0.3805]], "relaxed_in": "r²SCAN", "starting_structure": "a calculated one from the Alexandria database"}, "ground_state": {"method": "r²SCAN", "program": "dft", "energy_above_hull_meV_per_atom": 12, "magnetic_order": "none"}, "notes_on_the_results": {"notes": ["The remaining notes are on the crystal's structure and ground state.", "The crystal lies 12 meV per atom above another structure of this formula, one built by analogy with a form of CsGdC₂O₆, in space group P-1.", "Without spin–orbit coupling, a wide gap in r²SCAN of an oxide of Bi is typically within about 10% of the measured edge of absorption."], "on_the_method": {"known_error": "We have no test on bands as narrow as its electrons' and holes', whose masses depend strongly on the functional, and whose real carriers often hop as small polarons."}}, "run_times": {"this_property": ["r²SCAN single point with band energies, 5 runs (20 atoms, 36 k-points): from 10 s (bands at 55 k-points) to 27 s (bands at 271 k-points) on 16 vCPUs, summing to 79 s.", "r²SCAN single point with band energies (20 atoms, 36 k-points, bands at 1 k-point): 8 s on 4 vCPUs (Intel Xeon).", "BoltzTraP2, band interpolation and Boltzmann transport (20 atoms, 7 bands, 573 irreducible k-points): 6 s on 4 vCPUs (Intel Xeon).", "Together these used 22 vCPU-minutes."]}}